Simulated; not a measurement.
{"formula": "RbNa2AuO2", "space_group": "Pnnm", "property": "infrared spectrum", "method": {"name": "r²SCAN, from the harmonic vibrations at Γ and the Born charges", "program": "dft", "known_error": "In our tests of r²SCAN on 200 measured infrared and Raman lines of 41 crystals, half of the frequencies were within 1.6% and nine in ten within 7%, soft ones worst, but no intensity was compared with a measurement."}, "notes": ["By symmetry, the optical modes are 4Ag + 4B1g + 2B2g + 2B3g, seen in Raman spectra alone; 3B1u + 7B2u + 7B3u, seen in infrared spectra alone; and 4Au, seen in neither.", "Only a few kinds of bond are examined in naming a mode's motion, so it may also stretch others.", "The lines are at their harmonic, transverse frequencies. Stability away from Γ wasn't calculated. Intensities are areas, averaged over directions and for a mole of the formula as it's written. A relative one has the largest as 100, and is null where symmetry forbids the line. Brackets give the direction of the field that is absorbed. Only the main shares of the kinetic energy are given.", "The values leave out spin–orbit coupling.", "The remaining notes are on the crystal's structure and ground state.", "In our tests on compounds of Rh, Ir, Pd, Pt or Au with oxygen or a halogen, the gap in r²SCAN was typically 30 to 50% narrower than HSE06's, which may itself be too wide.", "With spin–orbit coupling a gap in r²SCAN is usually too narrow, so it needn't be nearer the real one than the gap without."], "values": {"infrared_active_lines": 17, "strongest_line_cm-1": 543, "its_intensity_km_per_mol": 588, "total_intensity_km_per_mol": 1655, "highest_polar_longitudinal_frequency_cm-1": 624, "lines": [{"frequency_cm-1": 40, "symmetry": "B2u (∥ b)", "relative_intensity": 5, "raman_active": false, "kinetic_energy": "Rb 57%, Au 39%"}, {"frequency_cm-1": 54, "symmetry": "B3u (∥ a)", "relative_intensity": 0, "raman_active": false, "kinetic_energy": "Rb 88%"}, {"frequency_cm-1": 56, "symmetry": "B3u (∥ a)", "relative_intensity": 2, "raman_active": false, "kinetic_energy": "Au 72%, Na 21%", "motion": "shifts AuO₂ groups"}, {"frequency_cm-1": 61, "symmetry": "Au", "relative_intensity": null, "raman_active": false, "kinetic_energy": "Au 67%, Rb 28%", "motion": "shifts AuO₂ groups"}, {"frequency_cm-1": 81, "symmetry": "Au", "relative_intensity": null, "raman_active": false, "kinetic_energy": "Rb 71%, Au 23%"}, {"frequency_cm-1": 83, "symmetry": "B2u (∥ b)", "relative_intensity": 2, "raman_active": false, "kinetic_energy": "Rb 54%, Au 42%"}, {"frequency_cm-1": 87, "symmetry": "B1u (∥ c)", "relative_intensity": 4, "raman_active": false, "kinetic_energy": "Rb 75%, Au 23%"}, {"frequency_cm-1": 102, "symmetry": "B2g", "relative_intensity": null, "raman_active": true, "kinetic_energy": "Na 59%, O 41%"}, {"frequency_cm-1": 102, "symmetry": "B2u (∥ b)", "relative_intensity": 0, "raman_active": false, "kinetic_energy": "Rb 58%, Au 39%"}, {"frequency_cm-1": 103, "symmetry": "Ag", "relative_intensity": null, "raman_active": true, "kinetic_energy": "Na 87%"}, {"frequency_cm-1": 109, "symmetry": "B3u (∥ a)", "relative_intensity": 5, "raman_active": false, "kinetic_energy": "Rb 77%, Au 19%"}, {"frequency_cm-1": 135, "symmetry": "B3u (∥ a)", "relative_intensity": 4, "raman_active": false, "kinetic_energy": "Na 58%, Au 32%"}, {"frequency_cm-1": 154, "symmetry": "B3g", "relative_intensity": null, "raman_active": true, "kinetic_energy": "Na 58%, O 42%"}, {"frequency_cm-1": 155, "symmetry": "B1u (∥ c)", "relative_intensity": 1, "raman_active": false, "kinetic_energy": "Na 59%, Au 22%, O 18%"}, {"frequency_cm-1": 158, "symmetry": "B2u (∥ b)", "relative_intensity": 10, "raman_active": false, "kinetic_energy": "Na 90%"}, {"frequency_cm-1": 161, "symmetry": "Ag", "relative_intensity": null, "raman_active": true, "kinetic_energy": "Na 52%, O 48%"}, {"frequency_cm-1": 164, "symmetry": "B1g", "relative_intensity": null, "raman_active": true, "kinetic_energy": "Na 84%, O 16%"}, {"frequency_cm-1": 181, "symmetry": "Au", "relative_intensity": null, "raman_active": false, "kinetic_energy": "Na 67%, O 23%"}, {"frequency_cm-1": 185, "symmetry": "B3u (∥ a)", "relative_intensity": 2, "raman_active": false, "kinetic_energy": "Na 58%, O 30%"}, {"frequency_cm-1": 217, "symmetry": "B1g", "relative_intensity": null, "raman_active": true, "kinetic_energy": "Na 63%, O 37%"}, {"frequency_cm-1": 246, "symmetry": "B2u (∥ b)", "relative_intensity": 0, "raman_active": false, "kinetic_energy": "Na 51%, O 38%"}, {"frequency_cm-1": 260, "symmetry": "Ag", "relative_intensity": null, "raman_active": true, "kinetic_energy": "Na 60%, O 40%"}, {"frequency_cm-1": 277, "symmetry": "B2u (∥ b)", "relative_intensity": 22, "raman_active": false, "kinetic_energy": "O 56%, Na 42%"}, {"frequency_cm-1": 283, "symmetry": "B3u (∥ a)", "relative_intensity": 22, "raman_active": false, "kinetic_energy": "O 61%, Na 37%", "motion": "bends AuO₂ groups"}, {"frequency_cm-1": 299, "symmetry": "B1g", "relative_intensity": null, "raman_active": true, "kinetic_energy": "Na 51%, O 49%"}, {"frequency_cm-1": 311, "symmetry": "B3g", "relative_intensity": null, "raman_active": true, "kinetic_energy": "O 58%, Na 42%", "motion": "turns AuO₂ groups"}, {"frequency_cm-1": 311, "symmetry": "B2g", "relative_intensity": null, "raman_active": true, "kinetic_energy": "O 59%, Na 41%", "motion": "turns AuO₂ groups"}, {"frequency_cm-1": 339, "symmetry": "B1u (∥ c)", "relative_intensity": 40, "raman_active": false, "kinetic_energy": "O 73%, Na 27%", "motion": "bends AuO₂ groups"}, {"frequency_cm-1": 339, "symmetry": "Au", "relative_intensity": null, "raman_active": false, "kinetic_energy": "O 72%, Na 27%", "motion": "bends AuO₂ groups"}, {"frequency_cm-1": 543, "symmetry": "B2u (∥ b)", "relative_intensity": 100, "raman_active": false, "kinetic_energy": "O 89%", "motion": "stretches Au–O antisymmetrically"}, {"frequency_cm-1": 580, "symmetry": "B3u (∥ a)", "relative_intensity": 62, "raman_active": false, "kinetic_energy": "O 89%", "motion": "stretches Au–O antisymmetrically"}, {"frequency_cm-1": 590, "symmetry": "Ag", "relative_intensity": null, "raman_active": true, "kinetic_energy": "O 99%", "motion": "stretches Au–O symmetrically"}, {"frequency_cm-1": 610, "symmetry": "B1g", "relative_intensity": null, "raman_active": true, "kinetic_energy": "O 98%", "motion": "stretches Au–O symmetrically"}]}, "structure": {"cell": {"a": 5.631, "b": 9.89, "c": 4.046}, "sites": [["Rb", "2a", 0, 0, 0], ["Na", "4g", 0.4334, 0.2267, 0], ["Au", "2c", 0, 0.5, 0], ["O", "4g", 0.2249, 0.658, 0]], "relaxed_in": "r²SCAN", "starting_structure": "a measured one from the Crystallography Open Database"}, "ground_state": {"method": "r²SCAN", "program": "dft", "energy_above_hull_meV_per_atom": 0, "magnetic_order": "none"}, "notes_on_the_results": {"notes": ["The Born charges, as means over directions and each element's atoms, are 1.20 for Rb, 1.07 for Na, 0.06 for Au and −1.70 for O. A line's dipole needn't follow from the mean Born charges, since their principal values run from 0.92 to 1.44 for Rb, from −1.06 to 2.27 for Au and from −2.78 to −1.11 for O."]}, "run_times": {"this_property": ["r²SCAN DFPT Γ-point phonons, permittivity and Born charges with their ground state (12 atoms, 60 k-points, further k-points of its own for the field's response): 44 s on 16 vCPUs (AMD EPYC)."]}}